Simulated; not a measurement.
{"formula": "KIO3", "space_group": "R3c", "property": "surface energy and band edges", "of": {"face": "(0 1 -1 2)", "terminations": ["half a plane of K, with O at 1.81 Å beneath it as cut", "half a plane of K, with O at 0.47 Å beneath it as cut"]}, "method": {"name": "r²SCAN on a slab", "program": "dft"}, "notes": ["The cut leaves half of one plane on each side, and a face that ends in a whole plane can have very different values.", "The cut breaks 22.6 K–O (2.82 to 3.44 Å) bonds per nm², for the two new faces together.", "The slab's two sides differ, so its energy and stress are their means, and any pair of numbers is in the order of the terminations.", "The slab is bare and stoichiometric. A learned potential (PET-OMat) chose its cut.", "The values leave out spin–orbit coupling.", "The remaining notes are on the crystal's structure and ground state.", "The gap in r²SCAN is typically 20 to 30% too narrow, by our tests.", "With spin–orbit coupling a gap in r²SCAN is usually too narrow, so it needn't be nearer the real one than the gap without."], "caution": "Some of these results are doubtful; see the notes after them.", "values": {"mean_surface_energy_J_per_m2": null, "ionisation_energy_eV": null, "electron_affinity_eV": null}, "structure": {"cell": {"a": 6.295, "c": 15.536}, "sites": [["K", "6a", 0, 0, 0], ["I", "6a", 0, 0, 0.2496], ["O", "18b", 0.047, 0.4632, 0.4711]], "relaxed_in": "r²SCAN", "starting_structure": "a calculated one from the Materials Project", "slab": {"atoms": 100, "thickness_A": 22.3, "surface_cell": {"a": 8.92, "b": 8.92, "gamma": 89.7}}}, "ground_state": {"method": "r²SCAN", "program": "dft", "energy_above_hull_meV_per_atom": 0, "magnetic_order": "none"}, "notes_on_the_results": {"notes": ["Those differ slightly, which adds to the error of any difference between the runs, and can by itself fail a check.", "As cut, the slab has an electric field inside, from a polar cut or from charge that passes between its sides, and it wasn't relaxed. Another termination of this face needn't have one. Such a field tilts a slab's levels, and makes its energy depend on its thickness. So its figures are unreliable, and none is given as a value."], "on_the_method": {"known_error": "None applies, since it gives no value."}}, "run_times": {"this_property": ["The learned potential PET-OMat, first guess at the structure, which DFT may not use (10 atoms): 12 s on 4 vCPUs (AMD EPYC).", "The learned potential PET-OMat, screening and relaxations of candidate slabs, 5 runs (at most 128 atoms): from 1.7 min (1 face) to 7.0 min (13 faces) on 16 vCPUs, summing to 17 min.", "r²SCAN single point, 15 runs: from 14 s (40 atoms, 16 k-points, cell with vacuum) to 17 min (100 atoms, 49 k-points, cell with vacuum) on 16 vCPUs (AMD EPYC), summing to 40 min.", "r²SCAN single point, 6 runs: from 14 s (10 atoms, 80 k-points) to 25 s (20 atoms, 40 k-points) on 4 vCPUs (AMD EPYC), summing to 1.8 min.", "r²SCAN relaxation in a fixed cell, 2 runs (6 k-points, cell with vacuum, 6 steps): 25 s (40 atoms) and 30 s (60 atoms) on 16 vCPUs (AMD EPYC).", "r²SCAN single point with band energies (60 atoms, 12 k-points, bands at 20 k-points, cell with vacuum): 86 s on 16 vCPUs (AMD EPYC).", "r²SCAN single point with band energies, 2 runs (10 atoms, bands at 1 k-point): 7 s (50 k-points) and 7 s (3×3×3 k-mesh) on 4 vCPUs (AMD EPYC).", "r²SCAN single point, 2 runs (50 atoms, cell with vacuum): 88 s (16 k-points) and 3.5 min (81 k-points) on 16 vCPUs (AMD EPYC).", "HSE06 single point (10 atoms, 3×3×3 k-mesh): 8 s on 16 vCPUs (AMD EPYC).", "Together these used 17 vCPU-hours.", "These runs were for 6 cuts of its faces together."]}}